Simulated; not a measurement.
{"formula": "C2H4N4", "space_group": "Cc", "property": "effective masses", "method": {"name": "r²SCAN+rVV10 without spin–orbit coupling or phonons, as the bare bands' conductivity masses, averaged over each edge's carriers at 300 K", "program": "The DFT code and BoltzTraP2 26.3.1"}, "notes": ["A carrier's mass is the harmonic mean over directions.", "The distance to the next band is the least at one k-point, among the states within 0.1 eV of the edge.", "Coordinates of k are in the reciprocal axes of the conventional cell.", "The remaining notes are on the crystal's structure and ground state.", "In a crystal of molecules, the gap in r²SCAN+rVV10 was typically 35 to 45% narrower than by G₀W₀ in our tests."], "caution": "Some of these results are doubtful; see the notes after them.", "structure": {"cell": {"a": 4.513, "b": 12.582, "c": 7.067, "beta": 111.67}, "sites": [["C", "4a", 0, 0.0823, 0], ["C", "4a", 0.0581, 0.1956, 0.9722], ["H", "4a", 0.2052, 0.0347, 1.0062], ["H", "4a", -0.0489, 0.0709, 0.1384], ["H", "4a", 0.2941, 0.4459, 0.3712], ["H", "4a", 0.3551, 0.2206, 0.6647], ["N", "4a", 0.0538, 0.3689, -0.0047], ["N", "4a", 0.194, 0.3431, 0.8728], ["N", "4a", 0.201, 0.2362, 0.8548], ["N", "4a", 0.4669, 0.2222, 0.5583]], "relaxed_in": "r²SCAN+rVV10", "starting_structure": "a measured one from the Crystallography Open Database"}, "values": {"electron_mass_mₑ": 10, "electron_masses_by_direction_mₑ": {"at 13° from the normal to the ab plane": 5.9, "at 13° from a": 12, "along b": 28}, "electron_density_of_states_mass_mₑ": 11, "effective_density_of_conduction_states_at_300_K_per_cm3": 8.7e+20, "conduction_bottom_at": "Γ", "distance_to_the_next_conduction_band_eV": 0.03, "hole_mass_mₑ": 15, "hole_masses_by_direction_mₑ": {"at 7° from [101]": 7.4, "along b": 22, "at 19° from [10−1]": 39}, "hole_density_of_states_mass_mₑ": 17, "effective_density_of_valence_states_at_300_K_per_cm3": 1.7e+21, "valence_top_at": "near k = (0, 0.56, 0)", "distance_to_the_next_valence_band_eV": 0.03}, "ground_state": {"method": "r²SCAN+rVV10", "program": "dft", "energy_above_hull_meV_per_atom": 259, "magnetic_order": "none"}, "notes_on_the_results": {"notes": ["HSE06 puts the valence top at Γ, so the holes' masses may differ from these.", "The remaining notes are on the crystal's structure and ground state.", "Its volume ends 10% smaller than in the measured structure from which it began. The calculation leaves out thermal and zero-point expansion.", "The crystal lies 259 meV per atom above another structure of this formula, a measured one (COD 4516261) in space group P2_1/c, made of separate C₃H₆N₆ molecules."], "on_the_method": {"known_error": "We have no test on crystals of molecules or on bands as narrow as its electrons' and holes', whose masses depend strongly on the functional, and whose real carriers often hop as small polarons."}}, "run_times": {"this_property": ["r²SCAN+rVV10 single point with band energies, 4 runs (20 atoms, 48 k-points): from 9 s (bands at 97 k-points) to 19 s (bands at 320 k-points) on 16 vCPUs (AMD EPYC), summing to 54 s.", "r²SCAN+rVV10 single point with band energies, 2 runs (20 atoms, 48 k-points): 8 s (bands at 1 k-point) and 11 s (bands at 5 k-points) on 4 vCPUs (AMD EPYC).", "BoltzTraP2, band interpolation and Boltzmann transport (20 atoms, 7 bands, 364 irreducible k-points): 9 s on 4 vCPUs (AMD EPYC).", "Together these used 16 vCPU-minutes."]}}